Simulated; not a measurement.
{"property": "capture of carriers at a defect's level", "host": "rutile SnO₂", "formula": "SnO2", "space_group": "P4_2/mnm", "defect": "Ga on a site of Sn", "symbol": "Ga_Sn", "level": "(+1/0)", "series": ["Capture at the levels of Ga_Sn in rutile SnO₂", "Capture at the (+1/0) level of Ga_Sn in rutile SnO₂, alone and with a neighbouring defect", "Capture at the (+1/0) level of defects on a site of Sn in rutile SnO₂", "Capture at the (+1/0) level of Ga on a cation's site, in several hosts"], "method": "Every value is calculated by DFT, and not measured, in our plane-wave PAW DFT code. Each is under its method's name: the screened hybrid HSE06; DD-r²SCAN, which is r²SCAN with a share of 1/ε∞ = 0.243 of unscreened exact exchange; the middle-range hybrid HISS; or plain r²SCAN, whose gap is too narrow. The cell has 120 sites, on r²SCAN's lattice, with one mean-value k-point and smooth cutoffs centred on 510 eV (HSE06 and HISS) and 540 eV (DD-r²SCAN and r²SCAN). Each charge's start came from a search of many sites, shapes and spins in r²SCAN and HSE06, on an earlier build. HSE06 relaxed those starts. To find two states that a downhill path joins, one charge's structure is then given the other charge and relaxed. Each method relaxed both states at those spins, and followed each along the line through the minima, with closed shells kept unpolarised. Lower electronic states were searched for at both minima's structures, and not at the other points. The points take a looser SCF tolerance than the default, which moved a test's energy by under 0.2 meV. Where the carrier leaves its orbital on the defect, the difference of the two curves is extended as a straight line. Levels have Kumagai and Oba's correction (Phys. Rev. B 89, 195205), and count from that method's own band edges. The ions beyond the cell are added, as a second vibration that a point charge displaces, to the relaxation energies, Huang–Rhys factors, light, barriers and cross-sections. Cross-sections follow Alkauskas, Yan and Van de Walle (Phys. Rev. B 90, 075202), on each method's anharmonic curves. All take HSE06's electron–phonon coupling with the bands within 26 meV of the edge, uncorrected for the cell's charge, and a point charge's Sommerfeld factor at HSE06's harmonic mean mass. That analysis is by our own code. There is no spin–orbit coupling, dispersion term, vibrational entropy or narrowing of the gap by vibrations.", "lab_check": {"result": "This kind missed most of the marks that were set before it was compared with measurements. Only its levels passed. The figures are HSE06's, mostly for Si, Ge and GaN, and no gate oxide or silicon nitride was checked.", "levels": "Passed in HSE06 and DD-r²SCAN, and missed in the other two. 55 of 57 were found, and missed by 0.13 eV on average (10% of the gap), and by up to 0.67. DD-r²SCAN's missed by 0.13, HISS's by 0.18 and r²SCAN's by 0.28. Differences within a host missed by 0.14 eV, which is 90% of their mean size, though those over 0.2 eV had the right sign in 93% of pairs. The only three in oxides (Ga₂O₃ and ZnO) were all about 0.4 eV too shallow (34 to 71% of their depth). HSE06's gaps of GaN and AlN are 8% too narrow, and the other hybrids' 5 to 16% too wide. Oxides' gaps may be further off.", "relaxation_energies": "Missed. 20 were too large by 0.17 eV on average (53% of the measured mean), as an offset and not a factor, and the other hybrids' were larger still. In GaN about 0.07 eV of that comes from how the measured ones are defined. Changes within a host were good to 28%, and those over 0.1 eV had the right sign in 96% of pairs. Ten phonon energies were 37% too low, largely as they leave out the ions beyond the cell.", "light": "Missed. All 16 energies were too low, by 0.45 eV on average (17%; DD-r²SCAN's missed by 12% and HISS's by 11%) and by up to 1.3 in ZnO, though changes over 0.2 eV within a host all had the right sign. Ten widths in GaN were within 11% on average, but their order was unreliable.", "cross_sections": "Missed badly. 30 of 44 got a value. The 16 that release under three times their relaxation energy were off by a median factor of 10, and by up to 10⁵. The other 14 were off by a median factor of about 6,000, and by up to 10¹⁰ or more, nearly all too low, as were all 7 at attractive centres.", "barriers": "Missed. The cross-sections' own had a value for only 11, which missed by 0.02 eV on average, or as much as their size. Of the 16 classical barriers on the curves, 8 were under 0.1 eV, and the rest were 0.12 to 2.3 eV. So a high barrier or a small cross-section here doesn't show that the real capture is slow."}, "known_error": "A random sample, of 69 levels of 25 defects, was repeated in HSE06 in a cell about twice as large, at one k-point. In gaps over 2 eV the levels moved by 0.3% of the gap on average, the relaxation energies by 1.5% of their mean and the barriers by 5% of theirs. In narrower gaps those were 1.3%, 7% and 27%, the last mostly in a few cases. Cross-sections typically moved under twofold, but at worst by over 10⁵ (in Ge). By the later, fuller set of those repeats, about one in nine distances between the minima, and one in seven Huang–Rhys factors, moved by 10% or more. Searching 26 crossings in all coordinates changed their barriers by about 20% of their mean, and lowered 5 by over 0.1 eV. In a small cell, VASP's HSE06 repeated 172 sums of the two relaxation energies to 0.3% of their mean in the wider gaps, and to 0.5% in the narrower. In one more it ended in another electronic state, and was 55% higher. A barrier that rests on an extended curve is rough. Searching 61 defects again, with three times the random moves, found a lower state at 7 of their 183 stable charges (4%).", "definitions": "Q is the mass-weighted distance along the straight line from the higher charge's minimum (x = 0) to the lower's (x = 1). A charge's relaxation energy is its energy at the other's structure above its own minimum. Its phonon energy is from the cell's curvature along Q about that minimum, and its Huang–Rhys factor counts the phonons in its relaxation. A barrier on the curves is the least classical energy at which the two states meet, with the carrier at its band's edge. Tunnelling or a crossing off the line can make a real activation energy far lower, and a repulsive centre's field adds to it. Marcus's is (released − λ)²/4λ, for the mean relaxation energy λ, where the two are within twofold. A capture is inverted if it releases more than the final charge's relaxation energy. Light's energies are vertical ones, between the level and that band's edge. They're given where they lie in the gap and both charges keep the carrier on the defect, and don't show that it glows. A width is at half height, for a Gaussian. It takes one vibration along the line for all those in the cell, and so is narrower than they would give wherever soft and stiff ones both take part. A cross-section is for direct capture by many phonons alone, into one final structure, and is the coefficient over √(3kT/m), with the density-of-states mass. It leaves out capture through excited or hydrogen-like states, other vibrations, Auger capture and light, so a real one can be far larger. The carrier is taken to be in its band, though many oxides trap holes by themselves. A host's atom between the sites, with an empty site beside it, has sometimes just swung aside by about 1 Å, with its bonds whole. A small v is a vacancy.", "notes_with_values_in_HSE06_unless_they_name_another_method": ["Some of these results are doubtful; see the notes after them."], "band_gap_eV": {"HSE06": 2.86, "DD-r²SCAN": 3.99, "HISS": 4.05, "r²SCAN": 1.78}, "level_above_valence_band_eV": {"HSE06": 0.4, "DD-r²SCAN": 1.08, "HISS": 1.09}, "distance_between_the_minima_u½Å": {"HSE06": 3.32, "DD-r²SCAN": 3.44, "HISS": 3.58}, "longest_move_of_an_atom_Å": {"HSE06": 0.18, "DD-r²SCAN": 0.19, "HISS": 0.2}, "part_of_each_relaxation_energy_from_ions_beyond_the_cell_eV": 0.28, "states": [{"charge": 1, "net_spin_μB": 2, "structure_in_HSE06": "One Ga lies on a 6-fold site of Sn, with 6 O at 1.90 to 2.21 Å.", "relaxation_is_a_rough_one_from_an_extended_curve_in": "HSE06 and DD-r²SCAN", "relaxation_energy_eV": {"HSE06": 1.17, "DD-r²SCAN": 1.32, "HISS": 1.44}, "phonon_energy_meV": {"HSE06": 26, "DD-r²SCAN": 27, "HISS": 27}, "Huang_Rhys_factor": {"HSE06": 38.0, "DD-r²SCAN": 42.0, "HISS": 46.0}}, {"charge": 0, "net_spin_μB": 1, "structure_in_HSE06": "One Ga lies on a 6-fold site of Sn, with 6 O at 1.92 to 2.18 Å.", "relaxation_energy_eV": {"HSE06": 1.33, "DD-r²SCAN": 1.42, "HISS": 1.5}, "phonon_energy_meV": {"HSE06": 30, "DD-r²SCAN": 30, "HISS": 30}, "Huang_Rhys_factor": {"HSE06": 38.0, "DD-r²SCAN": 41.0, "HISS": 44.0}}], "electron_capture": {"reaction": "Ga_Sn(+1) + e⁻ → Ga_Sn(0)", "centre": "attractive", "energy_released_eV": {"HSE06": 2.46, "DD-r²SCAN": 2.91, "HISS": 2.96}, "barrier_rests_on_an_extended_curve_in": "HSE06 and DD-r²SCAN", "Marcus's_barrier_eV": {"HSE06": 0.29, "DD-r²SCAN": 0.43, "HISS": 0.38}, "emitted_light_eV": {"HSE06": 1.13, "DD-r²SCAN": 1.49, "HISS": 1.45}, "its_width_at_0_K_eV": {"HSE06": 0.52, "DD-r²SCAN": 0.54, "HISS": 0.55}, "doubts_on_the_cross_section": "The coupling along the line is very weak, as it is where symmetry forbids it, so other vibrations, or a band just past the edge, may carry the capture. An attractive centre often captures much faster through its hydrogen-like states.", "direct_multiphonon_cross_section_at_300_K_cm²": {"HSE06": 7.1e-22, "DD-r²SCAN": 1.6e-23, "HISS": 3e-23}, "its_range_among_the_hybrids_in_decades": 1.6, "in_HSE06": {"coupling_eV_per_u½Å": 0.0003, "coupling_taken_at": "Ga_Sn(+1)", "Sommerfeld_factor_at_300_K": 7.0, "coefficient_at_300_K_cm³_per_s": 1.7e-14, "cross_section_cm²": {"150 K": 1.4e-22, "450 K": 2.5e-21}, "its_activation_energy_near_300_K_eV": 0.08}}, "hole_capture": {"reaction": "Ga_Sn(0) + h⁺ → Ga_Sn(+1)", "centre": "neutral", "energy_released_eV": {"HSE06": 0.4, "DD-r²SCAN": 1.08, "HISS": 1.09}, "barrier_rests_on_an_extended_curve_in": "HSE06 and DD-r²SCAN", "barrier_on_the_curves_eV": {"DD-r²SCAN": 0.01, "HISS": 0.02}, "Marcus's_barrier_eV": {"HSE06": 0.14, "DD-r²SCAN": 0.02, "HISS": 0.02}, "absorbed_light_that_frees_the_carrier_eV": {"HSE06": 1.73, "DD-r²SCAN": 2.5, "HISS": 2.6}, "direct_multiphonon_cross_section_at_300_K_cm²": {"HSE06": 9.8e-17, "DD-r²SCAN": 1.2e-14, "HISS": 8.6e-15}, "its_range_among_the_hybrids_in_decades": 2.1, "in_HSE06": {"coupling_eV_per_u½Å": 0.029, "coupling_taken_at": "Ga_Sn(+1)", "Sommerfeld_factor_at_300_K": 1.0, "coefficient_at_300_K_cm³_per_s": 9.7e-10, "cross_section_cm²": {"150 K": 1.2e-17, "450 K": 2.6e-16}, "its_activation_energy_near_300_K_eV": 0.07}}, "agreement_between_methods": {"the_level_lies": {"in the gap's lower half": "HSE06, DD-r²SCAN and HISS"}, "the_lower_barrier_on_the_curves_is": {"the hole's": "HSE06, DD-r²SCAN and HISS"}, "the_electron's_capture_is": {"inverted": "HSE06, DD-r²SCAN and HISS"}, "the_hole's_capture_is": {"not inverted": "HSE06, DD-r²SCAN and HISS"}, "range_of_λ_among_the_hybrids_as_percent_of_its_mean": 16}, "atoms_in_HSE06": {"orbital_that_takes_the_carrier": "By Löwdin's projections at x = 0.5 and one k-point, which can make like atoms differ, it has 76% on O5 (mostly p), and 2% on the half of the atoms that is furthest from the defect.", "bonds_and_near_distances_that_change_most_Å_from_+1_to_0": ["O5–Ga1 2.206 → 2.018", "O5–Sn1 2.194 → 2.043", "Sn2–O5 2.195 → 2.045", "O2–Ga1 1.903 → 2.000", "Sn2–O8 2.009 → 2.105", "O7–Sn1 2.021 → 2.082"], "columns": "atom | place at x = 0, in Å from the defect's middle | move to x = 1, in Å | moments at x = 0 and 1, in μB | Bader charges likewise", "nearest_atoms": ["Ga1 | 0.00 0.00 0.00 | -0.11 0.11 -0.09 | 0.01 0.00 | 2.06 2.06", "O1 | 0.74 -0.73 -1.59 | 0.00 0.00 0.00 | 0.00 0.00 | -1.31 -1.32", "O2 | 0.74 -0.73 1.59 | -0.03 0.03 -0.04 | 0.00 0.00 | -1.31 -1.30", "O3 | -1.60 -1.17 0.00 | -0.02 -0.03 0.02 | 0.04 0.02 | -1.29 -1.30", "O4 | 1.15 1.61 0.00 | 0.04 0.01 0.02 | 0.05 0.03 | -1.29 -1.30", "O5 | -1.11 1.12 -1.54 | 0.03 -0.02 -0.01 | 0.86 0.00 | -0.75 -1.31", "O6 | -1.11 1.12 1.54 | -0.01 0.01 0.00 | 0.86 0.85 | -0.75 -0.76", "Sn1 | -0.12 0.13 -3.23 | -0.08 0.08 0.07 | 0.01 0.00 | 2.63 2.63", "Sn2 | -2.66 2.67 -1.59 | 0.13 -0.13 0.00 | 0.01 0.00 | 2.62 2.62", "O7 | 0.75 -0.74 -4.83 | -0.03 0.03 0.04 | 0.00 0.00 | -1.31 -1.32", "O8 | -4.08 4.09 -1.59 | 0.06 -0.07 0.00 | 0.00 0.00 | -1.32 -1.31"]}, "curves_in_HSE06": {"columns": "x | Q in u½Å | the cell's energy in eV above its own minimum, of Ga_Sn(+1) | of Ga_Sn(0). Brackets mark a point that the curve leaves out, as one charge's electrons are changing their state there or before it, and a dash one that wasn't obtained.", "points": ["-1.73 | -5.75 | 2.598 | –", "-1.26 | -4.20 | 1.396 | –", "-0.82 | -2.73 | 0.597 | –", "-0.40 | -1.33 | 0.141 | (1.309)", "0.00 | 0.00 | 0.000 | 1.046", "0.25 | 0.83 | 0.056 | 0.608", "0.50 | 1.66 | 0.217 | 0.278", "0.75 | 2.49 | (0.445) | 0.072", "1.00 | 3.32 | (0.547) | 0.000", "1.35 | 4.49 | (0.708) | 0.154", "1.69 | 5.61 | (1.156) | 0.618", "2.02 | 6.70 | (1.936) | 1.420", "2.35 | 7.80 | (3.117) | 2.625"]}, "host_crystal": {"primitive_cell_Å": ["0.0000 0.0000 3.2007", "4.7596 0.0000 0.0000", "0.0000 4.7596 0.0000"], "supercell_matrix": [[-2, 2, -1], [2, -1, -2], [-2, -2, 1]], "nearest_image_Å": 12.4, "means_over_directions_in_r²SCAN": {"optical_permittivity": 4.12, "static_permittivity": 11.2, "mean_longitudinal_optical_phonon_meV": 79}, "masses_of_one_band_and_valley_in_HSE06": {"electron": {"density_of_states": 0.23, "harmonic_mean": 0.23}, "hole": {"density_of_states": 1.4, "harmonic_mean": 1.4}}}, "notes_on_the_results": {"notes_with_values_in_HSE06_unless_they_name_another_method": ["This Ga_Sn(0) lies 0.03 eV above the lowest that was found at that charge. The level between the two charges' lowest states is at 0.37 eV from the valence band's edge.", "In HSE06 the carrier changes its orbital on the defect between the minima. The curves keep to one orbital, so barriers beyond that change are less sure.", "In r²SCAN a carrier spread over the cell on relaxing, so there are no values."]}, "run_times": ["HSE06 relaxation and search for lower electronic states in our DFT code, 3 runs (120 atoms): 19 to 28 s each on one H100.", "HSE06 in our DFT code: both charges' relaxations, the points of both curves, and the searches for lower electronic states (120 atoms): 164 s on one H100.", "HSE06 relaxation of the perfect supercell, and band edges in the primitive cell, in our DFT code (120 atoms): 16 s on one H200.", "HSE06 electron–phonon couplings with the band edges in our DFT code (120 atoms): 77 s on one H100.", "DD-r²SCAN in our DFT code: both charges' relaxations, the points of both curves, and the searches for lower electronic states (120 atoms): 248 s on one H100.", "DD-r²SCAN relaxation of the perfect supercell, and band edges in the primitive cell, in our DFT code (120 atoms): 12 s on one H200.", "HISS in our DFT code: both charges' relaxations, the points of both curves, and the searches for lower electronic states (120 atoms): 206 s on one H100.", "HISS relaxation of the perfect supercell, and band edges in the primitive cell, in our DFT code (120 atoms): 22 s on one H200.", "r²SCAN in our DFT code: both charges' relaxations, the points of both curves, and the searches for lower electronic states (120 atoms): 658 s on 32 vCPUs (AMD EPYC 9755).", "r²SCAN relaxation of the perfect supercell, and band edges in the primitive cell, in our DFT code (120 atoms): 14 s on 32 vCPUs (Intel Xeon)."]}